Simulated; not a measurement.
{"formula": "Cd2ZrF8·6H2O", "space_group": "C2/c", "property": "effective masses", "method": {"name": "r²SCAN+rVV10 without spin–orbit coupling or phonons, as the bare bands' conductivity masses, averaged over each edge's carriers at 300 K", "program": "The DFT code and BoltzTraP2 26.3.1", "known_error": "We have no test on bands as narrow as its holes', whose masses depend strongly on the functional, and whose real carriers often hop as small polarons, while in our tests the electrons' masses of 12 semiconductors were 8% off HSE06's."}, "notes": ["The layers lie in the ab plane.", "A carrier's mass is the harmonic mean over directions.", "The distance to the next band is the least at one k-point, among the states within 0.1 eV of the edge.", "Coordinates of k are in the reciprocal axes of the conventional cell.", "The remaining notes are on the crystal's structure and ground state.", "The gap in r²SCAN+rVV10 is typically 20 to 30% too narrow, by our tests."], "values": {"electron_mass_mₑ": 0.57, "electron_masses_by_direction_mₑ": {"at 3° from the normal to the ab plane": 0.56, "along b": 0.57, "at 3° from a": 0.58}, "electron_mass_within_layers_mₑ": 0.57, "electron_density_of_states_mass_mₑ": 0.56, "effective_density_of_conduction_states_at_300_K_per_cm3": 1.1e+19, "conduction_bottom_at": "Γ", "distance_to_the_next_conduction_band_eV": 0.55, "hole_mass_mₑ": 11, "hole_masses_by_direction_mₑ": {"at 5° from the normal to the ab plane": 5.9, "along b": 19, "at 5° from a": 23}, "hole_mass_within_layers_mₑ": 20, "hole_density_of_states_mass_mₑ": 12, "effective_density_of_valence_states_at_300_K_per_cm3": 1e+21, "valence_top_at": "zone-boundary point k = (1, 0, 0)", "distance_to_the_next_valence_band_eV": 0.0}, "structure": {"cell": {"a": 11.388, "b": 8.15, "c": 12.602, "beta": 111.48}, "sites": [["Cd", "8f", 0.1767, 0.1189, 0.213], ["Zr", "4e", 0, 0.7644, 0.25], ["O", "8f", 0.0316, 0.3094, 0.1004], ["O", "8f", 0.1886, 0.2278, 0.3759], ["O", "8f", 0.2019, 0.0232, 0.0545], ["H", "8f", 0.0468, 0.3178, 0.0285], ["H", "8f", 0.0556, 0.4157, 0.1398], ["H", "8f", 0.1098, 0.2459, 0.3894], ["H", "8f", 0.1325, 0.0307, 0.98], ["H", "8f", 0.2253, 0.4169, 0.9507], ["H", "8f", 0.2366, 0.33, 0.4015], ["F", "8f", 0.0092, 0.0311, 0.8567], ["F", "8f", 0.0905, 0.3191, 0.9182], ["F", "8f", 0.1096, 0.4318, 0.7275], ["F", "8f", 0.1876, 0.1479, 0.7868]], "relaxed_in": "r²SCAN+rVV10", "starting_structure": "a calculated one from the Materials Project"}, "ground_state": {"method": "r²SCAN+rVV10", "program": "dft", "energy_above_hull_meV_per_atom": 0, "magnetic_order": "none"}, "run_times": {"this_property": ["r²SCAN+rVV10 single point with band energies, 7 runs (58 atoms, 24 k-points): from 10 s (bands at 1 k-point) to 2.2 min (bands at 320 k-points) on 16 vCPUs, summing to 6.1 min.", "BoltzTraP2, band interpolation and Boltzmann transport (58 atoms, 7 bands, 433 irreducible k-points): 14 s on 4 vCPUs (AMD EPYC).", "Together these used 99 vCPU-minutes."]}}